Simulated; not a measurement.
{"material": "amorphous SiO₂/largely crystalline HfO₂ with an oxide layer of 75% Zr and 25% Sn", "family": "dipole layers between amorphous silica and largely crystalline hafnia", "design": {"dopant": "Zr", "codopant": "Sn", "share": 25}, "added_cations_1e14_per_cm2": {"Sn": 1.81, "Zr": 5.44}, "method": "Learned potentials made this structure. NEP89 quenched the two films, and PET-MAD relaxed them, and then, with every mass set to 25 u, melted the middle of the stack at 5000 K, held it at 3200 K for 4.5 ps, cooled it to 1400 K in 9 ps and then to 100 K, and relaxed it. r²SCAN at 500 eV (PAW, Γ point, dipole correction) then relaxed it for up to 12 steps, towards 0.12 eV/Å. Atoms tagged 0 stayed where the potentials put them, and those tagged 2 moved as one body. The undoped stacks' and crystalline oxides' values were calculated beforehand in the DFT code, with the same PAW files. A threshold shift is the vacuum step of a blank, which is the same stack with a layer of HfO₂, less this stack's.", "check_against_measurements": "This method missed its check: for six elements, differences between mean shifts were 0.32 V off, where 0.25 was allowed and predicting no change gives 0.44. That supports a large change's direction, and not its size. The other quantities are unchecked. No measured shift was compared for Sn. No measured shift was compared for Zr.", "limits": "There is no silicon channel, gate metal or fixed charge, and the layer was put at the interface by hand. The potentials have no explicit long-range electrostatics. PET-MAD's energies favour large dipoles more than r²SCAN's do, so it probably exaggerates differences between layers. The slab's free faces can set its gap. The melt's height is fixed by an assumed volume for each oxide, which the added thickness mostly repeats.", "note": "This is one small glass. Its step scatters from glass to glass by 0.6 to 1.2 V, depending on the layer, so only the mean of many is a prediction. A state's shares are as the DFT code divides it among the atoms, and another division would give other shares.", "zero_of_the_shifts": "The blank only adds HfO₂ to HfO₂, which should shift nothing, yet its vacuum step lies 0.26 ± 0.05 V from that of the stack with no layer, for an unknown cause. So the zero of these shifts is unsure by about that much, and those from the blank were mostly more negative than the measured ones. This layer's mean shift is negative from the blank and positive from the stack with no layer, so the calculation doesn't show which way it moves a threshold.", "threshold_shift_of_all_cells_V": {"mean": -0.15, "standard_error": 0.069, "cells": 124, "mean_from_the_stack_with_no_layer": 0.107}, "r2SCAN": {"vacuum_step_hafnia_less_silica_eV": -1.427, "slab_gap_eV": 3.801, "highest_filled_state_shares": {"O": 0.95, "Si": 0.0, "Hf": 0.04, "Zr": 0.0, "Sn": 0.0}, "lowest_empty_state_shares": {"O": 0.55, "Si": 0.03, "Hf": 0.03, "Zr": 0.09, "Sn": 0.3}, "threshold_shift_V": 0.058, "largest_force_left_eV_per_angstrom": 0.084, "dopants": {"Sn": {"effective_coordination_number": 4.47, "oxygen_bond_angstrom": 1.994, "share_of_its_oxygens_on_Si": 0.33, "share_of_its_oxygens_on_Hf": 0.33}, "Zr": {"effective_coordination_number": 5.24, "oxygen_bond_angstrom": 2.079, "share_of_its_oxygens_on_Si": 0.4, "share_of_its_oxygens_on_Hf": 0.48}}, "Si_O_Si_bridges": 39, "oxygens_on_one_Si": 18, "O_O_bonds": 0}, "structure_from_the_learned_potentials": {"cell_angstrom": [10.5, 10.5, 29.0], "elements": "O O Si O O O O Si Si O O Si O O O Si O O Si Si Si O O Si O O O Si O O Si Si O O O O O Si Si O O O Si Si O O Si O O Si O O O O O O O O O Si O Si Si O O O O Si Si O O Si Hf O O O Hf Hf O O O Hf O Hf O Hf Hf O O Hf Hf O O O O Hf O O O O Hf Hf O Hf Hf O O O O O O O O O Hf Hf Hf Hf O O O O O Hf O O Hf O O O O Hf O O O Hf Hf O O O Hf O O O O O O O O Zr O O O O Zr Sn Zr Zr Zr Sn O O O O Zr O O O", "tags": "100010111010110001101101111100110011101101010001000101011110010100001000112212121111212222222122211212122112112211121222122111111112122211221221111111111111111111111111", "positions_angstrom": [[0.846, 3.083, 13.774], [0.514, 7.755, 7.893], [7.578, 5.099, 5.932], [5.448, 2.96, 7.286], [4.459, 9.198, 15.144], [6.96, 9.418, 5.714], [3.692, 6.602, 15.768], [0.195, 0.324, 12.873], [2.861, 0.41, 9.406], [1.35, 4.02, 5.347], [1.783, 0.677, 12.807], [0.034, 3.964, 6.332], [1.798, 1.337, 10.275], [7.291, 9.627, 12.693], [3.249, 5.728, 5.577], [6.077, 6.374, 8.185], [7.47, 6.648, 5.358], [10.022, 6.14, 9.75], [10.036, 6.08, 15.119], [3.808, 7.034, 6.342], [8.537, 2.252, 11.508], [5.899, 5.042, 12.148], [5.039, 7.69, 5.513], [3.186, 8.096, 15.387], [2.141, 4.494, 11.451], [10.319, 7.66, 14.789], [7.746, 1.721, 10.175], [5.519, 6.281, 11.155], [6.71, 7.757, 7.618], [0.316, 5.029, 7.523], [7.908, 0.443, 9.19], [2.772, 1.103, 11.616], [4.504, 6.445, 7.716], [2.979, 3.756, 7.418], [9.12, 2.823, 15.314], [3.603, 10.401, 10.799], [0.747, 6.509, 12.595], [4.164, 3.02, 8.243], [0.8, 7.912, 13.503], [2.267, 8.861, 16.447], [4.05, 3.232, 5.095], [2.047, 5.911, 9.157], [5.555, 2.891, 5.679], [0.118, 2.27, 14.998], [9.461, 0.794, 8.526], [3.743, 1.508, 8.651], [9.966, 0.881, 6.996], [7.746, 9.556, 10.084], [0.534, 10.145, 6.683], [2.902, 4.169, 5.827], [2.411, 9.718, 8.423], [6.292, 6.088, 9.736], [6.595, 4.036, 5.167], [7.361, 2.196, 12.669], [0.008, 2.388, 6.719], [8.425, 7.403, 11.605], [5.925, 7.831, 11.543], [3.929, 6.271, 10.897], [2.358, 8.022, 13.953], [0.559, 6.25, 8.534], [9.084, 4.483, 5.766], [7.382, 8.622, 11.396], [1.488, 8.949, 7.337], [4.074, 3.994, 9.584], [8.576, 0.774, 6.186], [6.12, 1.372, 5.504], [6.996, 5.216, 7.467], [7.029, 0.372, 6.44], [2.996, 5.118, 10.209], [2.605, 8.134, 6.451], [6.599, 0.377, 8.065], [6.583, 7.89, 5.994], [1.882, 4.682, 13.433], [5.53, 9.197, 20.081], [6.527, 5.631, 23.897], [1.608, 0.383, 22.091], [4.239, 3.914, 19.8], [2.719, 9.13, 22.373], [9.122, 5.514, 13.813], [9.385, 3.881, 21.893], [8.25, 5.682, 20.19], [1.704, 5.716, 18.663], [0.606, 0.245, 18.198], [9.67, 3.874, 19.756], [4.085, 2.133, 23.862], [1.592, 1.992, 18.174], [0.132, 0.38, 23.478], [4.138, 0.384, 21.897], [9.333, 2.133, 23.853], [2.722, 2.133, 22.382], [7.969, 5.63, 22.37], [9.332, 5.636, 23.849], [6.528, 9.126, 23.898], [3.18, 0.517, 18.001], [1.276, 2.131, 23.905], [5.383, 0.377, 23.482], [4.135, 3.88, 21.898], [3.006, 9.293, 20.123], [6.529, 7.097, 14.455], [6.854, 3.878, 22.09], [4.5, 7.38, 19.768], [5.382, 7.378, 23.476], [5.564, 5.468, 19.681], [5.383, 3.879, 23.483], [7.97, 2.13, 22.375], [5.732, 0.255, 18.102], [2.989, 2.192, 20.076], [1.605, 3.881, 22.092], [2.98, 5.561, 20.307], [8.317, 7.511, 18.293], [9.382, 7.38, 21.886], [6.855, 0.379, 22.088], [0.271, 5.642, 20.115], [6.114, 5.153, 16.697], [7.185, 2.024, 18.496], [0.13, 3.881, 23.481], [1.775, 9.034, 18.387], [2.719, 5.632, 22.376], [1.274, 5.633, 23.899], [9.386, 0.384, 21.891], [3.064, 7.334, 18.47], [4.133, 7.378, 21.892], [6.527, 2.127, 23.902], [4.313, 0.418, 19.692], [8.287, 2.1, 20.268], [3.757, 4.294, 14.139], [9.739, 0.321, 19.793], [5.368, 1.447, 14.296], [3.36, 4.523, 18.013], [8.256, 9.131, 20.281], [9.064, 3.78, 11.399], [0.13, 7.38, 23.473], [0.3, 9.076, 20.018], [1.602, 7.381, 22.081], [4.085, 9.129, 23.848], [7.969, 9.13, 22.368], [7.155, 5.812, 18.384], [0.981, 5.371, 15.179], [6.853, 7.38, 22.08], [1.276, 9.128, 23.898], [9.685, 7.388, 19.791], [9.334, 9.131, 23.843], [4.083, 5.633, 23.853], [5.515, 2.334, 19.58], [10.186, 0.774, 14.362], [5.858, 7.498, 18.229], [1.087, 2.138, 16.259], [3.813, 2.235, 12.078], [7.024, 10.295, 15.5], [7.508, 1.718, 14.752], [4.015, 2.67, 16.429], [8.894, 5.841, 16.268], [8.322, 0.335, 18.324], [0.719, 3.96, 18.296], [4.876, 0.961, 16.226], [4.214, 4.679, 16.149], [7.364, 5.428, 14.954], [7.016, 9.146, 18.669], [9.5, 5.761, 11.594], [6.254, 8.993, 14.244], [0.195, 9.197, 12.704], [6.635, 2.098, 16.563], [6.526, 3.708, 14.519], [8.111, 3.866, 18.364], [5.31, 3.193, 12.97], [9.706, 1.129, 11.854], [0.258, 2.096, 19.82], [0.564, 7.328, 18.193]]}, "structure_after_r2SCAN": {"cell_angstrom": [10.5, 10.5, 29.0], "elements": "O O Si O O O O Si Si O O Si O O O Si O O Si Si Si O O Si O O O Si O O Si Si O O O O O Si Si O O O Si Si O O Si O O Si O O O O O O O O O Si O Si Si O O O O Si Si O O Si Hf O O O Hf Hf O O O Hf O Hf O Hf Hf O O Hf Hf O O O O Hf O O O O Hf Hf O Hf Hf O O O O O O O O O Hf Hf Hf Hf O O O O O Hf O O Hf O O O O Hf O O O Hf Hf O O O Hf O O O O O O O O Zr O O O O Zr Sn Zr Zr Zr Sn O O O O Zr O O O", "tags": "100010111010110001101101111100110011101101010001000101011110010100001000112212121111212222222122211212122112112211121222122111111112122211221221111111111111111111111111", "positions_angstrom": [[0.56, 3.438, 13.545], [0.514, 7.755, 7.893], [7.578, 5.099, 5.932], [5.448, 2.96, 7.286], [4.185, 9.596, 14.966], [6.96, 9.418, 5.714], [3.339, 6.974, 15.563], [-0.063, 0.607, 12.779], [2.796, 0.446, 9.392], [1.35, 4.02, 5.347], [1.523, 0.952, 12.735], [0.034, 3.964, 6.332], [1.681, 1.425, 10.137], [7.08, 9.899, 12.597], [3.249, 5.728, 5.577], [6.077, 6.374, 8.185], [7.47, 6.648, 5.358], [9.979, 6.209, 9.707], [9.731, 6.377, 14.977], [3.808, 7.034, 6.342], [8.311, 2.474, 11.367], [6.0, 5.431, 12.295], [5.039, 7.69, 5.513], [2.908, 8.5, 15.184], [2.042, 4.648, 11.396], [10.032, 7.941, 14.61], [7.622, 1.913, 9.998], [5.513, 6.481, 11.132], [6.71, 7.757, 7.618], [0.316, 5.029, 7.523], [7.897, 0.557, 9.15], [2.558, 1.258, 11.55], [4.504, 6.445, 7.716], [2.979, 3.756, 7.418], [8.902, 3.208, 15.189], [3.416, 10.496, 10.861], [0.537, 6.768, 12.466], [4.164, 3.02, 8.243], [0.528, 8.196, 13.344], [2.005, 9.336, 16.192], [4.05, 3.232, 5.095], [2.063, 5.961, 9.11], [5.555, 2.891, 5.679], [-0.114, 2.659, 14.82], [9.461, 0.794, 8.526], [3.743, 1.508, 8.651], [9.966, 0.881, 6.996], [7.76, 9.732, 10.082], [0.534, 10.145, 6.683], [2.902, 4.169, 5.827], [2.411, 9.718, 8.423], [6.291, 6.1, 9.746], [6.595, 4.036, 5.167], [7.126, 2.425, 12.511], [0.008, 2.388, 6.719], [8.26, 7.615, 11.58], [5.787, 8.086, 11.302], [3.935, 6.285, 10.894], [2.083, 8.389, 13.755], [0.559, 6.25, 8.534], [9.084, 4.483, 5.766], [7.247, 8.853, 11.35], [1.488, 8.949, 7.337], [4.06, 4.013, 9.588], [8.576, 0.774, 6.186], [6.12, 1.372, 5.504], [6.996, 5.216, 7.467], [7.029, 0.372, 6.44], [2.983, 5.167, 10.179], [2.605, 8.134, 6.451], [6.599, 0.377, 8.065], [6.583, 7.89, 5.994], [1.659, 5.015, 13.329], [5.531, 9.689, 19.795], [6.546, 6.223, 23.613], [1.627, 0.975, 21.807], [4.273, 4.474, 19.545], [2.738, 9.722, 22.089], [8.889, 5.761, 13.654], [9.403, 4.474, 21.609], [8.247, 6.278, 19.825], [1.694, 6.293, 18.431], [0.603, 0.841, 17.964], [9.655, 4.461, 19.467], [4.103, 2.725, 23.578], [1.59, 2.591, 17.9], [0.151, 0.972, 23.195], [4.157, 0.976, 21.613], [9.352, 2.725, 23.569], [2.74, 2.725, 22.098], [7.988, 6.222, 22.086], [9.35, 6.228, 23.565], [6.547, 9.718, 23.614], [3.144, 0.954, 17.73], [1.294, 2.723, 23.622], [5.402, 0.969, 23.198], [4.154, 4.472, 21.614], [2.968, 9.9, 19.899], [6.208, 7.526, 14.224], [6.873, 4.47, 21.807], [4.555, 7.867, 19.467], [5.401, 7.97, 23.192], [5.591, 5.987, 19.289], [5.401, 4.471, 23.199], [7.989, 2.722, 22.091], [5.662, 0.78, 17.907], [2.993, 2.745, 19.775], [1.624, 4.473, 21.808], [3.03, 6.153, 20.034], [8.344, 8.109, 17.951], [9.401, 7.972, 21.602], [6.874, 0.971, 21.804], [0.281, 6.209, 19.88], [5.93, 5.612, 16.362], [7.16, 2.61, 18.242], [0.149, 4.473, 23.197], [1.736, 9.615, 18.166], [2.738, 6.225, 22.092], [1.293, 6.225, 23.616], [9.405, 0.977, 21.607], [3.072, 7.938, 18.228], [4.152, 7.97, 21.608], [6.546, 2.719, 23.618], [4.29, 0.931, 19.468], [8.297, 2.681, 19.99], [3.571, 4.624, 13.965], [9.721, 0.915, 19.502], [5.167, 1.724, 14.14], [3.299, 5.032, 17.8], [8.248, 9.71, 19.977], [8.822, 3.995, 11.26], [0.149, 7.972, 23.189], [0.28, 9.654, 19.742], [1.62, 7.973, 21.797], [4.104, 9.721, 23.564], [7.988, 9.722, 22.084], [7.207, 6.383, 17.923], [0.671, 5.663, 15.061], [6.872, 7.972, 21.796], [1.295, 9.72, 23.614], [9.658, 7.96, 19.503], [9.353, 9.723, 23.559], [4.102, 6.225, 23.569], [5.523, 2.889, 19.35], [9.904, 1.141, 14.241], [5.874, 8.042, 17.877], [0.924, 2.612, 16.021], [3.608, 2.392, 11.98], [6.818, 10.636, 15.453], [7.346, 2.05, 14.64], [3.74, 3.086, 16.282], [8.472, 6.247, 16.018], [8.294, 0.934, 18.03], [0.683, 4.557, 18.006], [4.661, 1.367, 16.136], [4.045, 5.092, 15.931], [6.995, 5.781, 14.496], [7.012, 9.702, 18.342], [9.278, 5.945, 11.493], [5.993, 9.42, 14.157], [-0.103, 9.491, 12.583], [6.422, 2.539, 16.364], [6.291, 3.947, 14.366], [8.09, 4.404, 18.067], [5.089, 3.374, 12.858], [9.493, 1.389, 11.721], [0.258, 2.698, 19.536], [0.544, 7.869, 17.954]]}, "run_times": ["melt and quench of 2 cells with the learned potential PET-MAD, 64 runs (168 atoms): 4,384 to 7,392 s each on 4 vCPUs (AMD EPYC).", "r²SCAN relaxation, 128 runs (168 atoms): 112 to 1,447 s each on 16 vCPUs (AMD EPYC, Intel Xeon).", "HSE06 single point, 4 runs (168 atoms): 461 to 690 s each on 16 vCPUs (AMD EPYC, Intel Xeon)."]}